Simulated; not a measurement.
{"formula": "CeZr2N4", "space_group": "R-3m", "property": "spin–orbit splittings at the band edges", "method": {"name": "r²SCAN with spin–orbit coupling", "program": "dft", "known_error": "In our tests on 11 semiconductors with no atom heavier than tellurium, r²SCAN's split-off energies were typically 5% under the measured ones (in Carrier and Wei, arXiv:cond-mat/0403409), while its gaps are usually too narrow, and its spin splittings have had only one test against measurement (Sakano et al., arXiv:1205.3005)."}, "notes": ["The bands, and so the gap, were made self-consistent with spin–orbit coupling, with no atom moved.", "The crystal has an inversion, which with time reversal keeps every level twofold, so no band's spins are split.", "The remaining notes are on the crystal's structure and ground state.", "The gap in r²SCAN is typically 20 to 30% too narrow, by our tests."], "caution": "The crystal's structure or ground state is in some doubt; see the notes after the results.", "structure": {"cell": {"a": 3.573, "c": 25.105}, "sites": [["Ce", "3a", 0, 0, 0], ["Zr", "6c", 0, 0, 0.2193], ["N", "6c", 0, 0, 0.1315], ["N", "6c", 0, 0, 0.3817]], "relaxed_in": "r²SCAN", "starting_structure": "a calculated one, made by putting other elements into a structure from the Materials Project or the Crystallography Open Database and relaxing it with the learned potential PET-OMat"}, "values": {"r²SCAN_gap_without_the_coupling_eV": 1.19, "r²SCAN_gap_with_the_coupling_eV": 1.15, "valence_top_at": "Γ", "conduction_bottom_at": "Γ", "valence_spin_splitting_meV": 0, "valence_spin_splitting_coefficient_α_eV_Å": 0, "conduction_spin_splitting_meV": 0, "conduction_spin_splitting_coefficient_α_eV_Å": 0}, "ground_state": {"method": "r²SCAN", "program": "dft", "energy_above_hull_meV_per_atom": 41, "magnetic_order": "none"}, "notes_on_the_results": {"notes": ["Without the coupling, neither edge is a threefold level that lies clear of the other bands, so no split-off energy is given.", "The remaining notes are on the crystal's structure and ground state.", "The crystal lies 41 meV per atom above another structure of this formula, one from Alexandria in space group Cmcm."]}, "run_times": {"this_property": ["r²SCAN+SOC single point with band energies (7 atoms, 100 k-points, with a search for the band edges over many further k-points): 10 s on 16 vCPUs (Intel Xeon)."]}}